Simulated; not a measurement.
{"series": "Ions by the loss of Cl from MoCl2X, in the gas", "what_changes": "the ligand X", "about": "These values are gathered from the members' own records, and the series may have further members that aren't given here. A pair of members is compared in the methods that have both. The methods disagree on it if two put it in opposite orders, each by more than any stated margin, and it's otherwise too close to tell if one is within that margin. Signs are counted likewise. A percentage is null where the mean size is within the margin. Agreement between methods doesn't show that they're right.", "quantities": [{"quantity": "the threshold at 0 K of dissociative attachment, with the electron on what is lost, in eV", "methods_and_checks": ["A threshold is the least energy that an electron has to bring for the parts at rest, with no barrier or resonance calculated, and a negative one means that the step gives out energy. Single points in PySCF, in a triple-zeta basis with diffuse functions (quadruple zeta for CCSD(T)), on ωB97X-D3(BJ) structures, with a shared spin–orbit shift and, unless the value is vertical, zero-point energy. A member may never have been made. Each ion has the lowest form that any start reached. Other isomers weren't searched for, and may lie lower. Thresholds of attachment aren't checked against measurements."], "members": [{"member": "e⁻ + MoCpCl2 → MoCpCl + Cl⁻ (X = Cp)", "ωB97M-V": 0.31, "PBE0-D3(BJ)": 0.39, "r²SCAN-D4": 0.46, "B2GP-PLYP-D3(BJ)": 0.28, "CCSD(T)": 0.31}, {"member": "e⁻ + MoHCl2 → MoHCl + Cl⁻ (X = H)", "ωB97M-V": 0.35, "PBE0-D3(BJ)": 0.4, "r²SCAN-D4": 0.44, "B2GP-PLYP-D3(BJ)": 0.46, "CCSD(T)": 0.4}, {"member": "e⁻ + MoMeCl2 → MoMeCl + Cl⁻ (X = Me)", "ωB97M-V": 0.49, "PBE0-D3(BJ)": 0.54, "r²SCAN-D4": 0.55, "B2GP-PLYP-D3(BJ)": 0.6, "CCSD(T)": 0.54}, {"member": "e⁻ + MoFCl2 → MoFCl + Cl⁻ (X = F)", "ωB97M-V": 0.47, "PBE0-D3(BJ)": 0.53, "r²SCAN-D4": 0.56, "B2GP-PLYP-D3(BJ)": 0.57, "CCSD(T)": 0.5}, {"member": "e⁻ + MoCl3 → MoCl2 + Cl⁻ (X = Cl)", "ωB97M-V": 0.35, "PBE0-D3(BJ)": 0.43, "r²SCAN-D4": 0.47, "B2GP-PLYP-D3(BJ)": 0.48, "CCSD(T)": 0.41}, {"member": "e⁻ + MoCl2Br → MoClBr + Cl⁻ (X = Br)", "ωB97M-V": 0.32, "PBE0-D3(BJ)": 0.41, "r²SCAN-D4": 0.46, "B2GP-PLYP-D3(BJ)": 0.48, "CCSD(T)": 0.39}, {"member": "e⁻ + MoCl2I → MoClI + Cl⁻ (X = I)", "ωB97M-V": 0.29, "PBE0-D3(BJ)": 0.39, "r²SCAN-D4": 0.44, "B2GP-PLYP-D3(BJ)": 0.47, "CCSD(T)": 0.37}, {"member": "e⁻ + MoCl2(NH2) → MoCl(NH2) + Cl⁻ (X = NH2, amido)", "ωB97M-V": 0.63, "PBE0-D3(BJ)": 0.67, "r²SCAN-D4": 0.68, "B2GP-PLYP-D3(BJ)": 0.72, "CCSD(T)": 0.64}, {"member": "e⁻ + MoCl2(NMe2) → MoCl(NMe2) + Cl⁻ (X = NMe2, dimethylamido)", "ωB97M-V": 0.75, "PBE0-D3(BJ)": 0.78, "r²SCAN-D4": 0.78, "B2GP-PLYP-D3(BJ)": 0.85, "CCSD(T)": 0.75}, {"member": "e⁻ + MoCl2(OH) → MoCl(OH) + Cl⁻ (X = OH, hydroxo)", "ωB97M-V": 0.57, "PBE0-D3(BJ)": 0.63, "r²SCAN-D4": 0.66, "B2GP-PLYP-D3(BJ)": 0.68, "CCSD(T)": 0.6}, {"member": "e⁻ + MoCl2(OMe) → MoCl(OMe) + Cl⁻ (X = OMe, methoxo)", "ωB97M-V": 0.64, "PBE0-D3(BJ)": 0.69, "r²SCAN-D4": 0.71, "B2GP-PLYP-D3(BJ)": 0.75, "CCSD(T)": 0.67}, {"member": "e⁻ + MoCl2(OEt) → MoCl(OEt) + Cl⁻ (X = OEt, ethoxo)", "ωB97M-V": 0.66, "PBE0-D3(BJ)": 0.7, "r²SCAN-D4": 0.72, "B2GP-PLYP-D3(BJ)": 0.76, "CCSD(T)": 0.68}], "agreement": {"margin": 0.05, "all methods": {"on_each_member's_sign": {"agree": 12, "disagree": 0}, "on_each_pair's_order": {"agree": 50, "disagree": 0, "too_close_to_tell": 16}}, "PBE0-D3(BJ) against ωB97M-V": {"on_each_member's_sign": {"agree": 12, "disagree": 0}, "on_each_pair's_order": {"agree": 51, "disagree": 0, "too_close_to_tell": 15}, "mean_difference": 0.0608, "mean_absolute_difference_as_percent_of_the_mean_size": 12.5, "mean_absolute_difference_in_changes_between_members_as_percent_of_their_mean_size": 13.5}, "r²SCAN-D4 against ωB97M-V": {"on_each_member's_sign": {"agree": 12, "disagree": 0}, "on_each_pair's_order": {"agree": 50, "disagree": 0, "too_close_to_tell": 16}, "mean_difference": 0.0917, "mean_absolute_difference_as_percent_of_the_mean_size": 18.9, "mean_absolute_difference_in_changes_between_members_as_percent_of_their_mean_size": 25.1}, "B2GP-PLYP-D3(BJ) against ωB97M-V": {"on_each_member's_sign": {"agree": 12, "disagree": 0}, "on_each_pair's_order": {"agree": 51, "disagree": 0, "too_close_to_tell": 15}, "mean_difference": 0.106, "mean_absolute_difference_as_percent_of_the_mean_size": 22.8, "mean_absolute_difference_in_changes_between_members_as_percent_of_their_mean_size": 25.8}, "CCSD(T) against ωB97M-V": {"on_each_member's_sign": {"agree": 12, "disagree": 0}, "on_each_pair's_order": {"agree": 51, "disagree": 0, "too_close_to_tell": 15}, "mean_difference": 0.0358, "mean_absolute_difference_as_percent_of_the_mean_size": 7.4, "mean_absolute_difference_in_changes_between_members_as_percent_of_their_mean_size": 16.5}}}, {"quantity": "the threshold at 0 K of dissociative ionisation, in eV", "methods_and_checks": ["A threshold is the least energy that an electron has to bring for the parts at rest, with no barrier or resonance calculated, and a negative one means that the step gives out energy. Single points in PySCF, in a triple-zeta basis with diffuse functions (quadruple zeta for CCSD(T)), on ωB97X-D3(BJ) structures, with a shared spin–orbit shift and, unless the value is vertical, zero-point energy. A member may never have been made. Each ion has the lowest form that any start reached. Other isomers weren't searched for, and may lie lower. The check that follows covers only the members that are marked as within it. On 16 measured thresholds of dissociative ionisation (of halomethanes, three hydrides and three carbonyls), ωB97M-V is off by a mean of 0.25 eV (2.1%), which passes the limit of 3% that was set beforehand, as do its trends."], "members": [{"member": "e⁻ + MoCpCl2 → MoCpCl⁺ + Cl + 2 e⁻ (X = Cp)", "ωB97M-V": 10.54, "PBE0-D3(BJ)": 10.41, "r²SCAN-D4": 10.51, "B2GP-PLYP-D3(BJ)": 10.37, "CCSD(T)": 10.45}, {"member": "e⁻ + MoHCl2 → MoHCl⁺ (rearranged) + Cl + 2 e⁻ (X = H)", "note": "MoHCl⁺ has 1 stretched or broken Mo–H bond (3.12 Å) and 1 new Cl–H contact at a bonding distance (1.29 Å). So this value isn't comparable with an intact ion's.", "ωB97M-V": 11.99, "PBE0-D3(BJ)": 12.02, "r²SCAN-D4": 12.35, "B2GP-PLYP-D3(BJ)": 12.05, "CCSD(T)": 12.01}, {"member": "e⁻ + MoMeCl2 → MoMeCl⁺ + Cl + 2 e⁻ (X = Me)", "ωB97M-V": 12.05, "PBE0-D3(BJ)": 12.08, "r²SCAN-D4": 12.2, "B2GP-PLYP-D3(BJ)": 12.12, "CCSD(T)": 12.15}, {"member": "e⁻ + MoFCl2 → MoFCl⁺ + Cl + 2 e⁻ (X = F)", "ωB97M-V": 12.8, "PBE0-D3(BJ)": 12.79, "r²SCAN-D4": 12.77, "B2GP-PLYP-D3(BJ)": 12.75, "CCSD(T)": 12.73}, {"member": "e⁻ + MoCl3 → MoCl2⁺ + Cl + 2 e⁻ (X = Cl)", "ωB97M-V": 12.62, "PBE0-D3(BJ)": 12.59, "r²SCAN-D4": 12.57, "B2GP-PLYP-D3(BJ)": 12.55, "CCSD(T)": 12.55}, {"member": "e⁻ + MoCl2Br → MoClBr⁺ + Cl + 2 e⁻ (X = Br)", "ωB97M-V": 12.52, "PBE0-D3(BJ)": 12.46, "r²SCAN-D4": 12.44, "B2GP-PLYP-D3(BJ)": 12.42, "CCSD(T)": 12.43}, {"member": "e⁻ + MoCl2I → MoClI⁺ + Cl + 2 e⁻ (X = I)", "ωB97M-V": 12.37, "PBE0-D3(BJ)": 12.26, "r²SCAN-D4": 12.24, "B2GP-PLYP-D3(BJ)": 12.21, "CCSD(T)": 12.21}, {"member": "e⁻ + MoCl2(NH2) → MoCl(NH2)⁺ + Cl + 2 e⁻ (X = NH2, amido)", "ωB97M-V": 11.88, "PBE0-D3(BJ)": 11.85, "r²SCAN-D4": 11.84, "B2GP-PLYP-D3(BJ)": 11.87, "CCSD(T)": 11.86}, {"member": "e⁻ + MoCl2(NMe2) → MoCl(NMe2)⁺ + Cl + 2 e⁻ (X = NMe2, dimethylamido)", "ωB97M-V": 11.24, "PBE0-D3(BJ)": 11.16, "r²SCAN-D4": 11.14, "B2GP-PLYP-D3(BJ)": 11.23, "CCSD(T)": 11.17}, {"member": "e⁻ + MoCl2(OH) → MoCl(OH)⁺ + Cl + 2 e⁻ (X = OH, hydroxo)", "ωB97M-V": 12.06, "PBE0-D3(BJ)": 12.04, "r²SCAN-D4": 12.03, "B2GP-PLYP-D3(BJ)": 11.98, "CCSD(T)": 11.98}, {"member": "e⁻ + MoCl2(OMe) → MoCl(OMe)⁺ + Cl + 2 e⁻ (X = OMe, methoxo)", "ωB97M-V": 11.67, "PBE0-D3(BJ)": 11.62, "r²SCAN-D4": 11.6, "B2GP-PLYP-D3(BJ)": 11.54, "CCSD(T)": 11.55}, {"member": "e⁻ + MoCl2(OEt) → MoCl(OEt)⁺ + Cl + 2 e⁻ (X = OEt, ethoxo)", "ωB97M-V": 11.58, "PBE0-D3(BJ)": 11.51, "r²SCAN-D4": 11.48, "B2GP-PLYP-D3(BJ)": 11.44, "CCSD(T)": 11.45}], "agreement": {"margin": 0.05, "all methods": {"on_each_member's_sign": {"agree": 12, "disagree": 0}, "on_each_pair's_order": {"agree": 61, "disagree": 3, "too_close_to_tell": 2}}, "PBE0-D3(BJ) against ωB97M-V": {"on_each_member's_sign": {"agree": 12, "disagree": 0}, "on_each_pair's_order": {"agree": 64, "disagree": 0, "too_close_to_tell": 2}, "mean_difference": -0.0442, "mean_absolute_difference_as_percent_of_the_mean_size": 0.5, "mean_absolute_difference_in_changes_between_members_as_percent_of_their_mean_size": 8.1}, "r²SCAN-D4 against ωB97M-V": {"on_each_member's_sign": {"agree": 12, "disagree": 0}, "on_each_pair's_order": {"agree": 61, "disagree": 3, "too_close_to_tell": 2}, "mean_difference": -0.0125, "mean_absolute_difference_as_percent_of_the_mean_size": 0.8, "mean_absolute_difference_in_changes_between_members_as_percent_of_their_mean_size": 17.7}, "B2GP-PLYP-D3(BJ) against ωB97M-V": {"on_each_member's_sign": {"agree": 12, "disagree": 0}, "on_each_pair's_order": {"agree": 64, "disagree": 1, "too_close_to_tell": 1}, "mean_difference": -0.0658, "mean_absolute_difference_as_percent_of_the_mean_size": 0.7, "mean_absolute_difference_in_changes_between_members_as_percent_of_their_mean_size": 13.1}, "CCSD(T) against ωB97M-V": {"on_each_member's_sign": {"agree": 12, "disagree": 0}, "on_each_pair's_order": {"agree": 64, "disagree": 0, "too_close_to_tell": 2}, "mean_difference": -0.065, "mean_absolute_difference_as_percent_of_the_mean_size": 0.7, "mean_absolute_difference_in_changes_between_members_as_percent_of_their_mean_size": 10.6}}}, {"quantity": "the threshold at 0 K of dissociative attachment, with the electron on what remains, in eV", "methods_and_checks": ["A threshold is the least energy that an electron has to bring for the parts at rest, with no barrier or resonance calculated, and a negative one means that the step gives out energy. Single points in PySCF, in a triple-zeta basis with diffuse functions (quadruple zeta for CCSD(T)), on ωB97X-D3(BJ) structures, with a shared spin–orbit shift and, unless the value is vertical, zero-point energy. A member may never have been made. Each ion has the lowest form that any start reached. Other isomers weren't searched for, and may lie lower. Thresholds of attachment aren't checked against measurements."], "members": [{"member": "e⁻ + MoCpCl2 → MoCpCl⁻ + Cl (X = Cp)", "ωB97M-V": 2.98, "PBE0-D3(BJ)": 3.17, "r²SCAN-D4": 3.29, "B2GP-PLYP-D3(BJ)": 2.79, "CCSD(T)": 2.81}, {"member": "e⁻ + MoHCl2 → MoHCl⁻ + Cl (X = H)", "ωB97M-V": 2.19, "PBE0-D3(BJ)": 2.14, "r²SCAN-D4": 2.26, "B2GP-PLYP-D3(BJ)": 2.23, "CCSD(T)": 2.06}, {"member": "e⁻ + MoMeCl2 → MoMeCl⁻ + Cl (X = Me)", "ωB97M-V": 2.6, "PBE0-D3(BJ)": 2.57, "r²SCAN-D4": 2.7, "B2GP-PLYP-D3(BJ)": 2.63, "CCSD(T)": 2.46}, {"member": "e⁻ + MoFCl2 → MoFCl⁻ + Cl (X = F)", "ωB97M-V": 2.21, "PBE0-D3(BJ)": 2.14, "r²SCAN-D4": 2.26, "B2GP-PLYP-D3(BJ)": 2.19, "CCSD(T)": 2.06}, {"member": "e⁻ + MoCl3 → MoCl2⁻ + Cl (X = Cl)", "ωB97M-V": 1.58, "PBE0-D3(BJ)": 1.57, "r²SCAN-D4": 1.71, "B2GP-PLYP-D3(BJ)": 1.63, "CCSD(T)": 1.48}, {"member": "e⁻ + MoCl2Br → MoClBr⁻ + Cl (X = Br)", "ωB97M-V": 1.43, "PBE0-D3(BJ)": 1.45, "r²SCAN-D4": 1.59, "B2GP-PLYP-D3(BJ)": 1.52, "CCSD(T)": 1.34}, {"member": "e⁻ + MoCl2I → MoClI⁻ + Cl (X = I)", "ωB97M-V": 1.23, "PBE0-D3(BJ)": 1.28, "r²SCAN-D4": 1.43, "B2GP-PLYP-D3(BJ)": 1.38, "CCSD(T)": 1.2}, {"member": "e⁻ + MoCl2(NH2) → MoCl(NH2)⁻ + Cl (X = NH2, amido)", "note": "The quartet of MoCl(NH2)⁻ lies too close to its sextet to be sure of its spin.", "ωB97M-V": 3.08, "PBE0-D3(BJ)": 3.05, "r²SCAN-D4": 3.15, "B2GP-PLYP-D3(BJ)": 3.11, "CCSD(T)": 2.96}, {"member": "e⁻ + MoCl2(NMe2) → MoCl(NMe2)⁻ + Cl (X = NMe2, dimethylamido)", "note": "The quartet of MoCl(NMe2)⁻ lies too close to its sextet to be sure of its spin.", "ωB97M-V": 3.26, "PBE0-D3(BJ)": 3.23, "r²SCAN-D4": 3.33, "B2GP-PLYP-D3(BJ)": 3.37, "CCSD(T)": 3.21}, {"member": "e⁻ + MoCl2(OH) → MoCl(OH)⁻ + Cl (X = OH, hydroxo)", "ωB97M-V": 2.72, "PBE0-D3(BJ)": 2.67, "r²SCAN-D4": 2.78, "B2GP-PLYP-D3(BJ)": 2.72, "CCSD(T)": 2.57}, {"member": "e⁻ + MoCl2(OMe) → MoCl(OMe)⁻ + Cl (X = OMe, methoxo)", "ωB97M-V": 2.81, "PBE0-D3(BJ)": 2.75, "r²SCAN-D4": 2.88, "B2GP-PLYP-D3(BJ)": 2.86, "CCSD(T)": 2.71}, {"member": "e⁻ + MoCl2(OEt) → MoCl(OEt)⁻ + Cl (X = OEt, ethoxo)", "ωB97M-V": 2.83, "PBE0-D3(BJ)": 2.77, "r²SCAN-D4": 2.88, "B2GP-PLYP-D3(BJ)": 2.87, "CCSD(T)": 2.71}], "agreement": {"margin": 0.05, "all methods": {"on_each_member's_sign": {"agree": 12, "disagree": 0}, "on_each_pair's_order": {"agree": 60, "disagree": 3, "too_close_to_tell": 3}}, "PBE0-D3(BJ) against ωB97M-V": {"on_each_member's_sign": {"agree": 12, "disagree": 0}, "on_each_pair's_order": {"agree": 63, "disagree": 1, "too_close_to_tell": 2}, "mean_difference": -0.0108, "mean_absolute_difference_as_percent_of_the_mean_size": 2.2, "mean_absolute_difference_in_changes_between_members_as_percent_of_their_mean_size": 9.0}, "r²SCAN-D4 against ωB97M-V": {"on_each_member's_sign": {"agree": 12, "disagree": 0}, "on_each_pair's_order": {"agree": 62, "disagree": 1, "too_close_to_tell": 3}, "mean_difference": 0.112, "mean_absolute_difference_as_percent_of_the_mean_size": 4.6, "mean_absolute_difference_in_changes_between_members_as_percent_of_their_mean_size": 10.2}, "B2GP-PLYP-D3(BJ) against ωB97M-V": {"on_each_member's_sign": {"agree": 12, "disagree": 0}, "on_each_pair's_order": {"agree": 62, "disagree": 2, "too_close_to_tell": 2}, "mean_difference": 0.0317, "mean_absolute_difference_as_percent_of_the_mean_size": 2.8, "mean_absolute_difference_in_changes_between_members_as_percent_of_their_mean_size": 10.9}, "CCSD(T) against ωB97M-V": {"on_each_member's_sign": {"agree": 12, "disagree": 0}, "on_each_pair's_order": {"agree": 64, "disagree": 0, "too_close_to_tell": 2}, "mean_difference": -0.113, "mean_absolute_difference_as_percent_of_the_mean_size": 4.7, "mean_absolute_difference_in_changes_between_members_as_percent_of_their_mean_size": 6.0}}}]}